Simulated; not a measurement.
{"formula": "CdSnSbP", "space_group": "Cc", "property": "spin–orbit splittings at the band edges", "method": {"name": "r²SCAN with spin–orbit coupling", "program": "dft", "known_error": "In our tests on 11 semiconductors with no atom heavier than tellurium, r²SCAN's split-off energies were typically 5% under the measured ones (in Carrier and Wei, arXiv:cond-mat/0403409), while its gaps are usually too narrow, and its spin splittings have had only one test against measurement (Sakano et al., arXiv:1205.3005)."}, "notes": ["The bands, and so the gap, were made self-consistent with spin–orbit coupling, with no atom moved.", "Coordinates of k are in the reciprocal axes of the conventional cell.", "The remaining notes are on the crystal's structure and ground state.", "The ground state's two gaps alone don't show whether spin–orbit coupling has inverted the bands."], "caution": "Some of these results are doubtful; see the notes after them.", "structure": {"cell": {"a": 8.802, "b": 8.812, "c": 7.43, "beta": 125.24}, "sites": [["Cd", "4a", 0, 0.1485, 0], ["Sn", "4a", 0.0354, 0.3878, 0.5012], ["Sb", "4a", 0.1457, 0.121, 0.7503], ["P", "4a", 0.1446, 0.3805, 0.251]], "relaxed_in": "r²SCAN+rVV10", "starting_structure": "a calculated one from the Open Quantum Materials Database"}, "values": {"r²SCAN_gap_without_the_coupling_eV": 0.31, "r²SCAN_gap_with_the_coupling_eV": 0.24, "valence_top_at": "near k = (0, 0, 0.01)", "conduction_bottom_at": "near k = (0, 0, 0.01)", "valence_spin_splitting_meV": 32, "valence_spin_splitting_coefficient_α_eV_Å": 2.1, "conduction_spin_splitting_meV": 32, "conduction_spin_splitting_coefficient_α_eV_Å": 2.3}, "ground_state": {"method": "r²SCAN+rVV10", "program": "dft", "energy_above_hull_meV_per_atom": 20, "magnetic_order": "none"}, "notes_on_the_results": {"notes": ["In so narrow a gap the coupling may have inverted the bands, which this calculation doesn't check.", "r²SCAN's gap with the coupling, 0.24 eV, is well under HSE06's with spin–orbit coupling, 0.51, which can make the spin splittings many times too large.", "Without the coupling, the valence edge at Γ has three levels within 207 meV. With it, the second pair of levels there lies 158 meV lower than the first, and the third 483 meV lower. The closest fit to one threefold level has a split-off energy of 375 meV. That doesn't count as a value, since the coupling may have carried them past the other edge.", "Without the coupling, the conduction edge isn't a threefold level that lies clear of the other bands, so it gets no split-off energy.", "Spins at the valence edge: the band's two branches lie 32 meV apart. The edge lies 0.011 Å⁻¹ from Γ, where time reversal makes them meet, and 9.2 meV higher than the band there. Near Γ they part by 2αk, with a linear coefficient α of 2.11 eV Å roughly along [1 0 2], 0.92 along [0 1 0], and next to nothing at right angles to both. The spins mix Rashba's pattern with Dresselhaus's. Their component along any one axis makes up at most 88% of their squared length, with each direction of k weighted by its splitting squared. But the spin–orbit field that splits the branches keeps less to one axis than the spins do, since they follow it more fully along some axes than along others. The field's share, which is the largest α² over the sum of α² along α's three principal axes, is 84%, and counts as the overall share.", "Spins at the conduction edge: the band's two branches lie 32 meV apart. The edge lies 0.008 Å⁻¹ from Γ, where time reversal makes them meet, and 8.6 meV lower than the band there. Near Γ they part by 2αk, with a linear coefficient α of 2.27 eV Å roughly along [1 0 2], 1.07 along [0 1 0], and next to nothing at right angles to both. The spins circle round the point at right angles to k, in Rashba's pattern. Their component along any one axis makes up at most 83% of their squared length, with each direction of k weighted by its splitting squared.", "The remaining notes are on the crystal's structure and ground state.", "In r²SCAN+rVV10, a gap as narrow as this crystal's is often half the real one, or less."]}, "run_times": {"this_property": ["r²SCAN single point, 2 runs (8 atoms): 5 s (36 k-points) and 14 s (180 k-points) on 4 vCPUs (AMD EPYC).", "r²SCAN single point with band energies (8 atoms, 100 k-points, bands at 177 k-points): 18 s on 16 vCPUs (AMD EPYC).", "r²SCAN single point with band energies, 3 runs (8 atoms, 100 k-points): from 11 s (bands at 1 k-point) to 13 s (bands at 20 k-points) on 4 vCPUs (AMD EPYC), summing to 36 s.", "r²SCAN+SOC single point with band energies (8 atoms, 75 k-points, with a search for the band edges): 2.4 min on 16 vCPUs (AMD EPYC).", "Together these used 47 vCPU-minutes."]}}